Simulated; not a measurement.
{"formula": "CrReO4", "space_group": "C2/m", "property": "magnetic ground state among collinear orders", "method": {"name": "r²SCAN+U (U = 1 eV on Cr)", "program": "dft", "known_error": "On oxides and halides with a U in our tests, it told rightly whether a magnet has a net moment or is an antiferromagnet in 158 of 184, missed measured ordered moments by 0.3 μB on average, and gave an order to 10 of 11 that really have none. Its competing phases and elements may have used one too. Put on one zero, their energies agreed within 0.13 meV per atom in nine of ten, but about one magnetic run in fifty ended in another state."}, "notes": ["The moments are spins alone, and a site's is that within a sphere whose radius is about 0.4 of its atom's shortest bond. That holds only a third to three quarters of a 4d or 5d ion's spin.", "A label such as O1 counts that element's sites, in the structure's order.", "The values with spin–orbit coupling rest on a further run, with no atom moved and the spins started along c. All the others leave it out.", "The magnetic orders were compared without spin–orbit coupling, which is strong on Re, and can change which is lowest."], "caution": "Some of these results are doubtful; see the notes after them.", "values": {"magnetic_order": "antiferromagnetic", "kind_of_order_is_decided_in_this_method": true, "net_moment_μB_per_formula_unit": 0.0, "site_moments_μB": {"Cr": [2.34, -2.34], "Re": [0.39, -0.39], "O1": [0.04, -0.04]}, "with_spin_orbit": {"sizes_of_spin_moments_μB": {"Cr": 2.34, "Re": 0.36}}, "without_it_on_the_same_k_points": {"sizes_of_spin_moments_μB": {"Cr": 2.34, "Re": 0.39}}, "list_of_orders": [{"order": "the ground state's order (spins opposed in half of the Cr–Cr pairs at 2.85 Å, all at 4.38 Å and all at 4.69 Å)", "energy_meV_per_magnetic_atom": -34}, {"order": "spins opposed in none of the Cr–Cr pairs at 2.85 Å, none at 4.38 Å and all at 4.69 Å", "energy_meV_per_magnetic_atom": -33}, {"order": "spins opposed in all of the Cr–Cr pairs at 2.85 Å, all at 4.38 Å and none at 4.69 Å", "energy_meV_per_magnetic_atom": -30}, {"order": "spins opposed in all of the Cr–Cr pairs at 2.85 Å, none at 4.38 Å and all at 4.69 Å", "energy_meV_per_magnetic_atom": -28}, {"order": "parallel spins (no moment on Re)", "energy_meV_per_magnetic_atom": 0}]}, "structure": {"cell": {"a": 9.274, "b": 5.685, "c": 4.685, "beta": 92.22}, "sites": [["Cr", "4i", 0.2378, 0, 0.5077], ["Re", "4g", 0, 0.2772, 0], ["O", "4i", 0.094, 0, 0.8123], ["O", "4i", 0.3828, 0, 0.2138], ["O", "8j", 0.145, 0.2609, 0.2987]], "relaxed_in": "r²SCAN+U (U = 1 eV on Cr)", "starting_structure": "a measured one from the Crystallography Open Database"}, "measured": ["The measured magnetic order of its Cr atoms is antiferromagnetic, doubling the 4.6 Å axis, at 2 K, by neutron diffraction, on a powder (Alonso and Fernandez Diaz, Experimental report 5-31-2464, 2017).", "A real order can be non-collinear, or repeat over a longer distance than any of the few arrangements that are calculated."], "ground_state": {"method": "r²SCAN+U", "program": "dft", "energy_above_hull_meV_per_atom": 0}, "notes_on_the_results": {"notes": ["By their coarse meshes of k-points, the list's energies can be several meV off.", "An atom of Cr has a shortest bond of 1.94 Å, against 1.78 in the starting structure. So it may have ended in a higher spin state than the real crystal's, and then the structure, moments and gap aren't the real one's.", "Spins are opposed in half of the Cr–Cr pairs at 2.85 Å. The spins form (111) layers 1.7 Å apart, two up and two down.", "This is the lowest state found from 28 collinear starts. The list's distances and energies, per Cr, are from rougher runs with fewer k-points, on the structure relaxed from parallel spins. With the two compared states relaxed and with the full k-points, this state lies 31 meV per Cr below the state whose large Cr spins are parallel. The list leaves out further states, from −20 up.", "By our own fit to the orders' energies, the couplings compete. So a non-collinear order, which this search leaves out, may be lower.", "In its magnetic order, a distortion strains the crystal by up to 0.3% and shifts atoms by up to 0.01 Å, which is averaged out in the structure that is given.", "The electrons with a U may settle in several states, and this is the lowest that a search found in this cell.", "The crystal comes out as a metal with its U, which suits insulators: a U favours moments, and an order of charges or orbitals that would open a gap can be missed."]}}